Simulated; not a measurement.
{"formula": "Bi", "space_group": "R-3m", "property": "vacancy", "of": {"defect": "Bi vacancy", "charge": 0}, "method": {"name": "r²SCAN+rVV10 supercell, relaxed in a fixed cell", "program": "our DFT code", "known_error": "In 25 pure metals the vacancy's energy was 0.3 eV from the measured one on average and up to 1.1 eV off; no alloy or metallic compound was checked, and of magnetic compounds only two oxides, whose O vacancies were 0.3 and 0.9 eV too high."}, "notes": ["It is in a supercell of 50 atoms that repeats every 12.0 Å.", "Its cell was run without spin, so no moment was looked for.", "The values leave out spin–orbit coupling."], "structure": {"cell": {"a": 4.52, "c": 12.042}, "sites": [["Bi", "6c", 0, 0, 0.2336]], "relaxed_in": "r²SCAN+rVV10", "starting_structure": "a measured one from the Crystallography Open Database"}, "values": {"formation_energy_with_its_atom_put_in_its_element_eV": 1.54, "the_same_with_no_atom_moved_eV": 1.75, "element_as": "rhombohedral Bi (space group R-3m)", "change_of_net_moment_muB": null}, "measured": ["Measured on Bi (rhombohedral, R-3m): vacancy formation energy 0.35 eV."], "ground_state": {"method": "r²SCAN+rVV10", "program": "our DFT code", "energy_above_hull_meV_per_atom": 0, "magnetic_order": "none"}, "repeats": [{"of": "a vacancy", "report": ["Where the record gives no value, any figure that this repeat has for it isn't a value either.", "Vacancy of Bi, by VASP in r²SCAN+rVV10, with the atoms where our DFT code left them: 1.51 eV, against rhombohedral Bi (space group R-3m). VASP was run without spin, since the first relaxation ended with no moment, so it doesn't check the moment.", "It ran on the relaxation's k-points, where it gave 1.65 eV, and takes the first calculation's correction for finer ones. Its own bands weren't checked for crowding by electrons or holes.", "The repeat keeps the first calculation's atoms and supercell, so it doesn't show whether a lower form was missed, or test the supercell's size."]}], "notes_on_the_results": {"notes": ["Relaxing moves the nearest atoms: 6 Bi by 0.11 Å inwards on average.", "A learned potential (PET-OMat) gave DFT its first guess, and found no other low minimum by pushing the atoms around this vacancy."]}, "run_times": {"this_property": ["The learned potential PET-OMat, relaxations of a supercell with a vacancy (49 atoms, 1 defect position): 28 s on 16 vCPUs (Intel Xeon).", "Our DFT code, r²SCAN+rVV10 relaxation in a fixed cell, 2 runs (3×3×3 k-mesh): 72 s (50 atoms, 5 steps) and 2.2 min (49 atoms, 8 steps) on 16 vCPUs (AMD EPYC).", "Our DFT code, r²SCAN+rVV10 single point, 2 runs (2 atoms): 4 s (675 k-points) and 7 s (3,125 k-points) on 4 vCPUs (AMD EPYC).", "Our DFT code, r²SCAN+rVV10 single point, 2 runs (49 atoms): 29 s (3×3×3 k-mesh) and 93 s (5×5×5 k-mesh) on 16 vCPUs (AMD EPYC).", "Together these used 95 vCPU-minutes.", "Its runs, timed or not, include those on the perfect crystal, but not any shared ones behind its element's energy."]}}